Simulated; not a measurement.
{"material": "amorphous Ti₈₄Zr₁₆ oxide", "family": "amorphous high-κ oxides", "design": {"base": "Ti", "second": "Zr", "second_percent": 16, "third": null, "third_percent": 0, "fourth": null, "fourth_percent": 0, "nitrogen": 0}, "nominal_atomic_percent": {"O": 66.67, "Ti": 28.0, "Zr": 5.33}, "method": "One cell of this glass, which learned potentials quenched from the melt and DFT then relaxed. One cell's values scatter about the glass's. Springs kept the hot anions from pairing. So fast a quench leaves more disorder than a real glass has, and the composition may really crystallise or unmix. VASP then calculated the cells in r²SCAN+rVV10 at one k-point, without spin. A cell counts as relaxed if no force is over 0.15 eV/Å. A learned potential proposes how the ions follow a strain or a field, and directions in which it slides are pinned. That can leave one cell's modulus a fifth too high. The moduli are Voigt's averages, an upper bound. Neighbours are counted within 1.32 times the cation's usual distance to its three nearest anions, and their means are over the cations. The mean bond length averages each kind of bond's median. The formation energy is from the elements' crystals and molecules, whose runs had their own cutoff and k-meshes, with no correction. The electrons' responses are plain r²SCAN's. The spectrum is of independent electrons on a finer mesh, with the empty bands raised by HSE06's shift. Tauc's line is fitted where α is 30,000 to 200,000 per cm, and no gap is given where it ends well below the cells' lowest transitions. The index is at 633 nm, from ε∞ in a finite field, with that spectrum's dispersion.", "check_against_measurements": {"summary": "Against measurements on dense films and bulk glasses of oxides and oxynitrides, this method's mean error, and its root-mean-square error in a change, were: density 1% low and 5% (45 cases); Young's modulus 18% low and 21% (29 cases); index 1% high and 3% (34 cases); dielectric constant κ 3% low and 37% (76 cases); Tauc gap 13% low and 23% (31 cases, and 1 with no value). Over amorphous materials of all sorts, they were 1% high and 2% for 50 bond lengths, and 1% high and 13% for 53 coordination numbers. No formation energy or thermal conductivity was compared.", "properties": {"density": {"bar": "met", "least_change_taken_as_resolved": "12%"}, "Young's modulus": {"bar": "missed, with an error in a change of 21% (23% among films), against a bar of 11% and 64% for predicting no change", "least_change_taken_as_resolved": "26%"}, "refractive index": {"bar": "missed, with an error in a change of 4.1% among films, against a bar of 3.5% and 19% for predicting no change", "least_change_taken_as_resolved": "7%"}, "dielectric constant κ": {"bar": "missed, with an error in a change of 37% (45% among films), against a bar of 15% and 90% for predicting no change", "least_change_taken_as_resolved": "57%"}, "Tauc gap": {"bar": "missed, with an error in a change of 23%, against a bar of 9% and 39% for predicting no change", "least_change_taken_as_resolved": "26%"}, "mean bond length": {"bar": "missed, with an error in a change of 2.7% among films, against a bar of 2% and 22% for predicting no change", "least_change_taken_as_resolved": "4%"}, "mean coordination number": {"bar": "missed, with an error in a change of 13% (15% among films), against a bar of 10% and 69% for predicting no change", "least_change_taken_as_resolved": "17%"}}}, "atoms_in_the_cell": {"O": 68, "Ti": 28, "Zr": 6}, "density_g_per_cm3": 4.418, "youngs_modulus_gpa": 139.608, "mean_coordination": 6.029, "mean_bond_length_angstrom": 1.987, "formation_energy_ev_per_atom": -3.354, "static_dielectric_constant": 35.165, "refractive_index": 2.46, "tauc_gap_ev": 3.933, "bulk_modulus_gpa": 120.056, "shear_modulus_gpa": 53.441, "electronic_dielectric_constant": 5.691, "hse06_gap_between_levels_at_gamma_ev": 4.031, "failures": [], "structure_from_the_learned_potential": {"cubic_cell_side_angstrom": 10.391, "positions_angstrom": {"O": [[8.224, 2.303, 1.641], [2.667, 6.186, 2.638], [4.066, 0.657, 1.955], [6.956, 10.387, 8.448], [5.193, 5.625, 3.65], [5.994, 7.734, 8.33], [2.67, 3.187, 2.983], [6.311, 2.559, 7.76], [3.99, 1.689, 4.679], [4.859, 9.93, 6.617], [9.44, 0.465, 6.399], [5.723, 6.693, 0.11], [7.603, 4.349, 0.215], [8.735, 0.282, 3.741], [0.922, 7.86, 10.039], [3.294, 3.007, 7.121], [2.525, 7.326, 4.968], [1.456, 8.431, 7.471], [10.208, 4.005, 9.3], [2.014, 4.321, 0.752], [7.07, 9.976, 1.098], [9.539, 8.062, 6.63], [3.215, 2.568, 10.032], [2.173, 4.499, 8.747], [5.029, 7.91, 4.697], [3.577, 8.532, 8.646], [6.086, 2.679, 3.042], [7.925, 5.528, 3.27], [5.003, 4.816, 8.697], [1.374, 0.411, 2.143], [9.69, 6.349, 8.822], [2.33, 0.057, 10.219], [4.03, 0.69, 8.497], [0.75, 3.448, 6.313], [6.199, 7.765, 2.523], [5.511, 3.49, 5.684], [3.751, 8.365, 2.01], [3.566, 6.242, 7.171], [0.23, 2.277, 0.652], [0.231, 5.848, 3.772], [4.811, 4.361, 1.321], [0.742, 8.192, 2.124], [6.009, 5.971, 6.043], [0.963, 1.393, 4.429], [8.399, 8.514, 9.325], [5.689, 2.079, 0.194], [0.075, 5.541, 1.337], [8.473, 2.806, 4.407], [0.222, 9.922, 9.07], [5.015, 9.716, 10.383], [7.292, 8.576, 5.44], [6.784, 0.984, 5.725], [9.606, 10.251, 1.013], [3.295, 6.231, 10.259], [0.04, 3.489, 3.023], [3.177, 4.793, 5.129], [8.49, 1.599, 9.39], [8.479, 7.071, 1.014], [8.847, 5.213, 5.788], [6.007, 10.345, 3.49], [2.094, 0.408, 6.583], [7.668, 5.144, 8.062], [0.463, 8.78, 4.63], [0.797, 5.836, 6.831], [8.62, 7.85, 3.719], [8.867, 2.966, 7.217], [2.938, 9.678, 4.011], [1.098, 1.689, 8.31]], "Ti": [[8.171, 10.195, 10.163], [8.983, 3.021, 0.035], [7.87, 1.547, 7.455], [9.211, 4.575, 4.121], [5.791, 9.501, 5.136], [0.867, 9.566, 0.615], [1.356, 2.802, 9.643], [4.235, 6.354, 5.448], [6.453, 3.211, 1.254], [9.523, 4.79, 7.374], [2.672, 0.94, 3.496], [0.973, 7.499, 6.008], [6.148, 4.486, 7.212], [6.893, 7.01, 4.087], [4.36, 6.92, 8.779], [5.428, 9.521, 1.917], [9.624, 6.968, 2.357], [9.174, 9.237, 5.076], [2.266, 4.421, 6.765], [7.313, 1.539, 4.033], [1.478, 4.647, 2.541], [5.336, 9.529, 8.459], [3.792, 4.318, 10.066], [0.621, 1.515, 6.301], [4.078, 0.932, 0.127], [10.065, 8.252, 8.46], [2.149, 10.094, 8.269], [2.272, 8.096, 3.25]], "Zr": [[1.033, 5.839, 10.004], [4.612, 6.489, 1.816], [4.438, 3.622, 3.867], [4.677, 1.72, 6.65], [7.553, 6.558, 9.695], [10.094, 1.478, 2.642]]}}, "structure_relaxed_by_dft": {"cubic_cell_side_angstrom": 10.38, "positions_angstrom": {"O": [[8.219, 2.292, 1.629], [2.658, 6.173, 2.637], [4.06, 0.661, 1.946], [6.952, 0.007, 8.438], [5.181, 5.622, 3.656], [5.989, 7.736, 8.323], [2.672, 3.157, 2.976], [6.325, 2.579, 7.744], [4.0, 1.685, 4.675], [4.857, 9.931, 6.609], [9.408, 0.48, 6.402], [5.711, 6.701, 0.111], [7.61, 4.352, 0.227], [8.726, 0.253, 3.741], [0.923, 7.862, 10.038], [3.257, 2.982, 7.076], [2.508, 7.313, 4.969], [1.447, 8.376, 7.465], [10.207, 4.008, 9.292], [2.017, 4.298, 0.744], [7.059, 9.972, 1.094], [9.51, 8.057, 6.615], [3.225, 2.564, 9.999], [2.188, 4.493, 8.741], [4.967, 7.906, 4.693], [3.568, 8.531, 8.621], [6.097, 2.686, 3.046], [7.884, 5.471, 3.269], [5.016, 4.818, 8.685], [1.371, 0.414, 2.16], [9.688, 6.353, 8.813], [2.326, 0.074, 10.207], [4.026, 0.685, 8.481], [0.721, 3.472, 6.3], [6.195, 7.749, 2.548], [5.49, 3.52, 5.678], [3.751, 8.367, 2.016], [3.572, 6.228, 7.168], [0.231, 2.273, 0.648], [0.226, 5.835, 3.782], [4.819, 4.36, 1.319], [0.761, 8.194, 2.128], [6.032, 6.003, 6.011], [0.96, 1.406, 4.438], [8.4, 8.505, 9.335], [5.697, 2.074, 0.19], [0.106, 5.553, 1.346], [8.491, 2.773, 4.391], [0.234, 9.915, 9.05], [5.003, 9.699, 10.366], [7.25, 8.573, 5.406], [6.765, 0.999, 5.72], [9.599, 10.255, 1.011], [3.293, 6.217, 10.249], [0.038, 3.49, 2.996], [3.152, 4.79, 5.115], [8.5, 1.596, 9.371], [8.474, 7.06, 1.035], [8.819, 5.2, 5.775], [6.001, 10.347, 3.475], [2.052, 0.375, 6.581], [7.676, 5.136, 8.061], [0.466, 8.758, 4.614], [0.785, 5.827, 6.836], [8.63, 7.779, 3.756], [8.879, 2.957, 7.22], [2.952, 9.696, 4.026], [1.077, 1.708, 8.285]], "Ti": [[8.167, 10.186, 10.149], [8.982, 3.022, 0.018], [7.88, 1.53, 7.438], [9.189, 4.549, 4.111], [5.74, 9.487, 5.106], [0.874, 9.568, 0.621], [1.358, 2.791, 9.636], [4.222, 6.34, 5.435], [6.471, 3.204, 1.258], [9.522, 4.781, 7.356], [2.652, 0.984, 3.499], [0.947, 7.477, 5.99], [6.156, 4.497, 7.2], [6.869, 6.957, 4.108], [4.363, 6.918, 8.781], [5.415, 9.513, 1.911], [9.645, 6.971, 2.361], [9.142, 9.194, 5.059], [2.264, 4.426, 6.769], [7.295, 1.515, 4.03], [1.484, 4.645, 2.545], [5.339, 9.524, 8.441], [3.809, 4.302, 10.065], [0.589, 1.54, 6.314], [4.078, 0.935, 0.123], [10.074, 8.251, 8.447], [2.172, 10.057, 8.246], [2.27, 8.135, 3.285]], "Zr": [[1.047, 5.835, 9.988], [4.595, 6.491, 1.818], [4.44, 3.619, 3.86], [4.69, 1.73, 6.647], [7.562, 6.55, 9.699], [10.064, 1.478, 2.64]]}}, "run_times": ["melt and quench on the learned potential PET-MAD-S 1.6 (with VASP's single points, to correct its pressure), 6 runs (99 to 102 atoms): 4,089 to 6,876 s each on 4 vCPUs (AMD EPYC, Intel Xeon).", "r²SCAN+rVV10 relaxation in VASP, 6 runs (99 to 102 atoms): 450 to 7,457 s each on 16 vCPUs (AMD EPYC, Intel Xeon).", "r²SCAN response to a field in VASP, 4 runs (99 to 102 atoms): 973 to 2,160 s each on 16 vCPUs (AMD EPYC, Intel Xeon).", "r²SCAN+rVV10 force constants in VASP, 4 runs (99 to 102 atoms): 817 to 1,548 s each on 16 vCPUs (AMD EPYC, Intel Xeon).", "r²SCAN+rVV10 elastic constants in VASP, 6 runs (99 to 102 atoms): 1,813 to 4,599 s each on 16 vCPUs (AMD EPYC, Intel Xeon).", "HSE06 levels in VASP, 4 runs (99 to 102 atoms): 216 to 424 s each on 16 vCPUs (AMD EPYC, Intel Xeon).", "r²SCAN optical spectrum in VASP, 4 runs (99 to 102 atoms): 732 to 1,068 s each on 16 vCPUs (AMD EPYC, Intel Xeon)."]}